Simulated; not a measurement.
{"formula": "Ba3HfF10", "space_group": "Cmcm", "property": "refractive index and optical absorption", "method": {"name": "r²SCAN by independent particles, moved to HSE06's gap, without excitons, local fields, phonons or spin–orbit coupling", "program": "dft", "known_error": "In our tests on 54 crystals with direct gaps over 1.2 eV, it missed the refractive index measured below the gap by 3% on average, while Abbe numbers were about a quarter too high, and absorption near the edge was often only half the measured."}, "notes": ["The onsets rest on HSE06's gap, which is too narrow in such halides, and leave out excitons, which lower a real edge and so take back part of that error. In our tests on five, that gap lay from 1.5 eV under the measured edge of absorption to 0.3 above it.", "The remaining notes are on the crystal's structure and ground state.", "The gap of a halide in r²SCAN is typically 25 to 35% too narrow, by our tests."], "values": {"refractive_index_at_long_wavelengths": 1.55, "electronic_permittivity": 2.39, "refractive_index_at_589_nm": 1.56, "refractive_index_at_589_nm_by_polarisation": {"along a": 1.56, "along b": 1.54, "along c": 1.56}, "birefringence_at_long_wavelengths": 0.018, "birefringence_at_589_nm": 0.018, "abbe_number": 97, "onset_of_direct_absorption_at_1_per_μm_eV": 9.07, "onset_above_band_gap_eV": 0.12, "onset_of_direct_absorption_at_10_per_μm_eV": 10.18, "direct_absorption_at_589_nm_per_μm": 0, "efficiency_of_an_ideal_solar_cell_0.5_μm_thick_by_direct_absorption_percent": 0.0}, "structure": {"cell": {"a": 10.964, "b": 13.302, "c": 6.084}, "sites": [["Ba", "4c", 0, 0.1117, 0.25], ["Ba", "8g", 0.2133, 0.3884, 0.25], ["Hf", "4c", 0, 0.68, 0.25], ["F", "8e", 0.1387, 0, 0], ["F", "8f", 0, 0.3976, 0.0394], ["F", "8g", 0.1621, 0.5961, 0.25], ["F", "16h", 0.1165, 0.2315, 0.5412]], "relaxed_in": "r²SCAN", "starting_structure": "a guess, made by putting other elements into another crystal's structure, and relaxing or resizing it with learned potentials"}, "ground_state": {"method": "r²SCAN", "program": "dft", "energy_above_hull_meV_per_atom": 4, "magnetic_order": "none"}, "notes_on_the_results": {"notes": ["Every transition is moved up by 1.53 eV, which makes the least direct gap 8.96 eV, as in HSE06. That is also its band gap, to within 0.02 eV.", "The transition across r²SCAN's least direct gap, at Γ, is weak: its Kane energy 2|p|²/m is 0.41 eV, as a mean over polarisations (0.00 along a, 0.00 along b and 1.2 along c). The first transition at that point whose mean Kane energy is 1 eV or more lies 1.13 eV higher.", "Some polarisation reaches 1 per μm at 8.96 eV, and at 9.36 eV all of them do, a spread of 0.40 eV. By axis, it is first reached at 9.11 eV along a, 9.34 eV along b and 8.96 eV along c.", "Up to 16 eV, the mean ε₂, smoothed, has a peak of 3.9 at 12.6 eV."]}, "run_times": {"this_property": ["HSE06 single point with band energies (28 atoms, 3×3×3 k-mesh, bands at 5 k-points): 44 s on 16 vCPUs (AMD EPYC).", "r²SCAN single point with independent-particle optics, 2 runs (28 atoms, 48 k-points): 48 s (1 k-point for the optics, 107 empty bands) and 43 min (145 empty bands) on 4 vCPUs (AMD EPYC).", "Together these used 3.1 vCPU-hours."]}}